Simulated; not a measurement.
{"formula": "C6H6Cl2N4O2", "space_group": "P-1", "property": "Bader charges", "method": {"name": "r²SCAN+rVV10, with Bader's analysis of the density", "program": "our DFT code", "known_error": "In our tests on over 100 crystals, our DFT code's and VASP's mean charges of an element differed by 0.01 e in the median, and by about 0.3 e at most, in perchlorates, where our DFT code's match a calculation with all the electrons."}, "notes": ["Sites are numbered by element in the order of the structure's list, and are given only where an element's atoms differ by 0.05 e or more.", "A Bader charge is not an oxidation state: in a salt it's usually smaller, and in an alloy it also counts how the atoms share the space.", "Our own script averages the atoms' charges, and gives any maximum of the density on a bond between two like atoms of a non-metal or metalloid to those atoms.", "The remaining notes are on the crystal's structure and ground state.", "In a crystal of molecules, the gap in r²SCAN+rVV10 was typically 35 to 45% narrower than by G₀W₀ in our tests."], "values": {"mean_charges_e": {"C": 1.15, "H": 0.15, "O": -1.19, "N": -1.27, "Cl": -0.18}, "charges_of_unlike_sites_e": {"C1": 1.69, "C2": 1.67, "C3": 1.39, "C4": 1.38, "C5": 0.4, "C6": 0.41, "C7": 0.39, "C8": 1.39, "C9": 1.38, "C10": 0.4, "C11": 1.67, "C12": 1.69, "H1": 0.06, "H2": 0.51, "H3": 0.09, "H4": 0.11, "H5": 0.06, "H6": 0.08, "H7": 0.07, "H8": 0.11, "H9": 0.06, "H10": 0.09, "H11": 0.51, "H12": 0.08, "O1": -1.23, "O2": -1.15, "O3": -1.16, "O4": -1.23, "N1": -1.32, "N2": -1.23, "N3": -1.26, "N4": -1.28, "N5": -1.26, "N6": -1.28, "N7": -1.22, "N8": -1.32}, "mean_basin_volumes_Å3": {"C": 6.4, "H": 5.5, "O": 16.3, "N": 14.7, "Cl": 29.1}}, "structure": {"cell": {"a": 7.236, "b": 9.579, "c": 13.288, "alpha": 97.57, "beta": 93.13, "gamma": 90.6}, "sites": [["C", "2i", 0.1097, 0.4906, 0.1553], ["C", "2i", 0.1245, 0.2724, 0.7168], ["C", "2i", 0.1417, 0.8286, 0.7556], ["C", "2i", 0.1456, 0.8558, 0.9227], ["C", "2i", 0.1674, 0.4211, 0.7668], ["C", "2i", 0.1734, 0.1103, 0.574], ["C", "2i", 0.339, 0.005, 0.2363], ["C", "2i", 0.3497, 0.4237, 0.2483], ["C", "2i", 0.3514, 0.3855, 0.0814], ["C", "2i", 0.3552, 0.7731, 0.4368], ["C", "2i", 0.3824, 0.8746, 0.286], ["C", "2i", 0.3868, 0.9318, 0.8451], ["H", "2i", 0.0288, 0.076, 0.567], ["H", "2i", 0.1142, 0.4553, 0.9258], ["H", "2i", 0.1467, 0.4935, 0.7106], ["H", "2i", 0.1918, -0.0014, 0.2134], ["H", "2i", 0.2291, 0.1112, 0.4999], ["H", "2i", 0.2524, 0.0413, 0.6187], ["H", "2i", 0.2479, 0.6944, 0.409], ["H", "2i", 0.314, 0.425, 0.7912], ["H", "2i", 0.3399, 0.813, 0.5162], ["H", "2i", 0.363, 0.0985, 0.292], ["H", "2i", 0.3872, 0.9807, 0.0765], ["H", "2i", 0.4906, 0.7272, 0.4254], ["O", "2i", 0.0479, 0.1818, 0.7555], ["O", "2i", 0.188, 0.2533, 0.6237], ["O", "2i", 0.3346, 0.8936, 0.3825], ["O", "2i", 0.4481, 0.7681, 0.2445], ["N", "2i", 0.0609, 0.4616, 0.8535], ["N", "2i", 0.051, 0.8055, 0.8365], ["N", "2i", 0.1894, 0.485, 0.2491], ["N", "2i", 0.1932, 0.4471, 0.0681], ["N", "2i", 0.3041, 0.8884, 0.7524], ["N", "2i", 0.3061, 0.9217, 0.9336], ["N", "2i", 0.4414, 0.368, 0.1689], ["N", "2i", 0.4426, 0.0144, 0.1483], ["Cl", "2i", 0.0276, 0.7698, 0.6395], ["Cl", "2i", 0.0473, 0.8291, 0.034], ["Cl", "2i", 0.4591, 0.411, 0.3662], ["Cl", "2i", 0.453, 0.3168, 0.9716]], "relaxed_in": "r²SCAN+rVV10", "starting_structure": "a measured one from the Crystallography Open Database"}, "ground_state": {"method": "r²SCAN+rVV10", "program": "our DFT code", "energy_above_hull_meV_per_atom": 253, "magnetic_order": "none"}, "notes_on_the_results": {"notes": ["The basins leave out 3% of the cell, where the density is under 0.001 electrons per bohr³."]}, "run_times": {"this_property": ["Our DFT code, r²SCAN+rVV10 single point with Bader charges (80 atoms, 48 k-points): 1.9 min on 16 vCPUs (Intel Xeon)."]}}